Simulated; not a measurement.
{"formula": "MgSc2Hf3N6", "space_group": "C2/m", "property": "band gap", "method": {"name": "HSE06, without phonons or spin–orbit coupling", "program": "dft", "known_error": "In our tests HSE06 closed several narrow gaps, of up to 0.3 eV, and an optical one of 0.75 eV. A zero can also be false where the real crystal has a lower symmetry."}, "notes": ["The calculation keeps the crystal's symmetry, so it could miss a gap that needs orbitals or charges to order, or atoms to pair."], "values": {"band_gap_eV": 0.0}, "structure": {"cell": {"a": 13.857, "b": 3.18, "c": 6.359, "beta": 103.22}, "sites": [["Mg", "2a", 0, 0, 0], ["Sc", "4i", 0.3341, 0, 0.6682], ["Hf", "2c", 0, 0, 0.5], ["Hf", "4i", 0.3349, 0, 0.1659], ["N", "4i", 0.1652, 0, 0.5862], ["N", "4i", 0.168, 0, 0.08], ["N", "4i", 0.4985, 0, 0.2543]], "relaxed_in": "r²SCAN", "starting_structure": "a calculated one from the Alexandria database"}, "ground_state": {"method": "r²SCAN", "program": "dft", "energy_above_hull_meV_per_atom": 12, "band_gap_eV": 0.0, "band_gap_with_spin_orbit_eV": 0.0, "magnetic_order": "none"}, "run_times": {"this_property": ["HSE06 single point with band energies (12 atoms, 120 k-points, bands at 11 k-points): 35 s on 16 vCPUs (AMD EPYC)."]}}